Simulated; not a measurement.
{"formula": "Co3Ni", "space_group": "C2/m", "property": "magnetic ground state among collinear orders", "method": {"name": "r²SCAN", "program": "dft", "known_error": "On metals of V to Ni other than oxides and halides in our tests, it told rightly whether a magnet has a net moment or is an antiferromagnet in 82 of 96, made strong magnets' net moments 14% too large on average, and gave moments to 13 of 22 that have no magnetic order. Its competing phases and elements may have used any of our builds. Put on one zero, their energies agreed within 0.13 meV per atom in nine of ten, but about one magnetic run in fifty ended in another state."}, "notes": ["The moments are spins alone, and a site's is that within a sphere whose radius is about 0.4 of its atom's shortest bond.", "A label such as Co1 counts that element's sites, in the structure's order.", "Moments that are too large can reverse the polarisation's sign, as they do in iron.", "r²SCAN puts the magnetic metals Cr, Fe and Co too low in energy beside many of their compounds, so one that has been made can seem unstable, most of all where that element is among its competing phases.", "In our tests r²SCAN made most magnetic metals' net moments too large, a few by over half. A weak moment can be several times too large, and even a large one may not be real."], "caution": "Some of these results are doubtful; see the notes after them.", "values": {"magnetic_order": "ferromagnetic", "kind_of_order_is_decided_in_this_method": true, "net_moment_μB_per_formula_unit": 6.21, "magnetisation_T": 1.69, "site_moments_μB": {"Co1": 1.96, "Co2": 1.96, "Ni": 0.76}, "spin_polarisation_at_fermi_level_percent": -75, "list_of_orders": [{"order": "parallel spins", "energy_meV_per_magnetic_atom": 0}, {"order": "spins opposed in half of the Co1–Co2 pairs at 2.46 Å, none of the Co1–Ni pairs at 2.47 Å and none of the Co2–Co2 pairs at 2.47 Å", "energy_meV_per_magnetic_atom": 137}, {"order": "spins opposed in none of the Co1–Co2 pairs at 2.46 Å, half of the Co1–Ni pairs at 2.47 Å and 1/3 of the Co2–Co2 pairs at 2.47 Å (0.2 μB on Ni)", "energy_meV_per_magnetic_atom": 200}, {"order": "spins opposed in all of the Co1–Co2 pairs at 2.46 Å, all of the Co1–Ni pairs at 2.47 Å and none of the Co2–Co2 pairs at 2.47 Å (0.5 μB on Ni)", "energy_meV_per_magnetic_atom": 203}]}, "structure": {"cell": {"a": 8.224, "b": 2.473, "c": 4.276, "beta": 100.73}, "sites": [["Co", "2a", 0, 0, 0], ["Co", "4i", 0.251, 0, 0.7517], ["Ni", "2d", 0, 0.5, 0.5]], "relaxed_in": "r²SCAN", "starting_structure": "a calculated one from the Alexandria database"}, "ground_state": {"method": "r²SCAN", "program": "dft", "energy_above_hull_meV_per_atom": 41}, "notes_on_the_results": {"notes": ["By their coarse meshes of k-points, the list's energies can be several meV off.", "The polarisation is averaged over about 0.1 eV, and is negative since it favours the minority spin.", "The crystal lies 41 meV per atom above another structure of this formula, one from the Materials Project in space group P6_3/mmc.", "This is the lowest state found from 14 collinear starts. The list's distances and energies, per Co or Ni atom, are from rougher runs with fewer k-points, on the structure relaxed from parallel spins. With the two compared states relaxed and with the full k-points, the best other state lies 114 meV per Co or Ni atom higher. The list leaves out further states, from +220 up."]}}